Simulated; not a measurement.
{"formula": "C22H24S2", "space_group": "P-1", "property": "Bader charges", "method": {"name": "r²SCAN+rVV10, with Bader's analysis of the density", "program": "our DFT code", "known_error": "In our tests on over 100 crystals, our DFT code's and VASP's mean charges of an element differed by 0.01 e in the median, and by about 0.3 e at most, in perchlorates, where our DFT code's match a calculation with all the electrons."}, "notes": ["Sites are numbered by element in the order of the structure's list, and are given only where an element's atoms differ by 0.05 e or more.", "A Bader charge is not an oxidation state: in a salt it's usually smaller, and in an alloy it also counts how the atoms share the space.", "Our own script averages the atoms' charges, and gives any maximum of the density on a bond between two like atoms of a non-metal or metalloid to those atoms.", "The remaining notes are on the crystal's structure and ground state.", "In a crystal of molecules, the gap in r²SCAN+rVV10 was typically 35 to 45% narrower than by G₀W₀ in our tests."], "values": {"mean_charges_e": {"C": -0.03, "H": 0.01, "S": 0.21}, "charges_of_unlike_sites_e": {"C1": 0.0, "C2": -0.02, "C3": -0.04, "C4": 0.0, "C5": 0.03, "C6": -0.2, "C7": -0.01, "C8": 0.04, "C9": 0.03, "C10": 0.04, "C11": -0.18, "H1": 0.05, "H2": -0.01, "H3": 0.0, "H4": 0.04, "H5": -0.02, "H6": 0.0, "H7": 0.03, "H8": -0.01, "H9": 0.01, "H10": -0.01, "H11": -0.01, "H12": 0.01}, "mean_basin_volumes_Å3": {"C": 9.6, "H": 7.0, "S": 26.3}}, "structure": {"cell": {"a": 4.435, "b": 7.508, "c": 13.324, "alpha": 88.09, "beta": 81.08, "gamma": 82.51}, "sites": [["C", "2i", 0.0066, 0.1677, 0.1193], ["C", "2i", 0.0439, 0.5012, 0.2035], ["C", "2i", 0.1493, 0.6151, 0.7472], ["C", "2i", 0.1723, 0.7816, 0.7886], ["C", "2i", 0.2067, 0.03, 0.6584], ["C", "2i", 0.2021, 0.2836, 0.0693], ["C", "2i", 0.2245, 0.2919, 0.5337], ["C", "2i", 0.2224, 0.4527, 0.1101], ["C", "2i", 0.3751, 0.9084, 0.732], ["C", "2i", 0.3978, 0.1693, 0.6048], ["C", "2i", 0.4331, 0.5462, 0.0434], ["H", "2i", -0.007, 0.0386, 0.0873], ["H", "2i", -0.0083, 0.0971, 0.7004], ["H", "2i", 0.0205, 0.3696, 0.5754], ["H", "2i", 0.0558, 0.6304, 0.2359], ["H", "2i", 0.1374, 0.947, 0.6019], ["H", "2i", 0.1471, 0.2145, 0.4767], ["H", "2i", 0.2904, 0.577, 0.6751], ["H", "2i", 0.3681, 0.3869, 0.493], ["H", "2i", 0.4527, 0.9921, 0.7861], ["H", "2i", 0.39, 0.8993, 0.4377], ["H", "2i", 0.4699, 0.2498, 0.662], ["H", "2i", 0.4184, 0.1674, 0.3097], ["S", "2i", 0.4421, 0.2452, 0.9531]], "relaxed_in": "r²SCAN+rVV10", "starting_structure": "a measured one from the Crystallography Open Database"}, "ground_state": {"method": "r²SCAN+rVV10", "program": "our DFT code", "energy_above_hull_meV_per_atom": 94, "magnetic_order": "none"}, "notes_on_the_results": {"notes": ["The remaining notes are on the crystal's structure and ground state.", "Its volume ends 8% smaller than in the measured structure from which it began. The calculation leaves out thermal and zero-point expansion."]}, "run_times": {"this_property": ["Our DFT code, r²SCAN+rVV10 single point with Bader charges (48 atoms, 100 k-points): 20 s on 16 vCPUs (AMD EPYC)."]}}